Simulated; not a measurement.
{"material": "amorphous SiO₂/largely crystalline HfO₂ with an oxide layer of 50% La and 50% Nb, at 10.9×10¹⁴ cations/cm²", "family": "thinner and thicker dipole layers between amorphous silica and largely crystalline hafnia", "design": {"dopant": "La", "codopant": "Nb", "share": 50, "cations": 12}, "added_cations_1e14_per_cm2": {"La": 5.44, "Nb": 5.44}, "method": "Learned potentials made this structure. NEP89 quenched the two films, and PET-MAD relaxed them, and then, with every mass set to 25 u, melted the middle of the stack at 5000 K, held it at 3200 K for 4.5 ps, cooled it to 1400 K in 9 ps and then to 100 K, and relaxed it. r²SCAN at 500 eV (PAW, Γ point, dipole correction) then relaxed it for up to 12 steps, towards 0.12 eV/Å. Atoms tagged 0 stayed where the potentials put them, and those tagged 2 moved as one body. The undoped stacks' and crystalline oxides' values were calculated beforehand in the DFT code, with the same PAW files. A threshold shift is the vacuum step of a blank, which is the same stack with a layer of HfO₂, less this stack's. The blank's layer has as many cations as this one. What HSE06 adds to the blank is taken from a blank with eight. No cell was tested for whether bonds still join the silica to the hafnia.", "check_against_measurements": "At this dose the method failed its check. With La, Al and Y, mean shifts from the blank were 0.37 V off, where predicting no shift gives 0.29, though the three came out in the measured order. From the stack with no layer, which wasn't the check's zero, they were 0.20 V off. The measured values were interpolated or scaled from other doses, and the other elements and quantities are unchecked at this one. Measured with La alone, in other stacks: −55 mV for each 10¹⁴/cm² (Suarez-Segovia et al., IEEE Electron Device Letters), and −0.35 V from a cap of unknown dose (Sato et al., VLSI Symposium 2008). No measured shift was compared for Nb.", "limits": "There is no silicon channel, gate metal or fixed charge, and the layer was put at the interface by hand. The potentials have no explicit long-range electrostatics. PET-MAD's energies favour large dipoles more than r²SCAN's do, so it probably exaggerates differences between layers. The slab's free faces can set its gap. The melt's height is fixed by an assumed volume for each oxide, which the added thickness mostly repeats.", "note": "This is one small glass. Its step scatters from glass to glass by 0.6 to 1.2 V, depending on the layer, so only the mean of many is a prediction. A state's shares are as the DFT code divides it among the atoms, and another division would give other shares.", "zero_of_the_shifts": "The blank only adds HfO₂ to HfO₂, which should shift nothing, yet its vacuum step lies 0.41 ± 0.05 V from that of the stack with no layer, for an unknown cause. So the zero of these shifts is unsure by about that much, and those from the blank were mostly more negative than the measured ones.", "threshold_shift_of_all_cells_V": {"mean": -0.447, "standard_error": 0.075, "cells": 128, "mean_from_the_stack_with_no_layer": -0.037}, "r2SCAN": {"vacuum_step_hafnia_less_silica_eV": -1.19, "slab_gap_eV": 3.081, "highest_filled_state_shares": {"Si": 0.0, "O": 0.94, "Hf": 0.06, "La": 0.0, "Nb": 0.0}, "lowest_empty_state_shares": {"Si": 0.0, "O": 0.31, "Hf": 0.07, "La": 0.0, "Nb": 0.62}, "threshold_shift_V": 0.548, "largest_force_left_eV_per_angstrom": 0.084, "dopants": {"La": {"effective_coordination_number": 5.42, "oxygen_bond_angstrom": 2.42, "share_of_its_oxygens_on_Si": 0.23, "share_of_its_oxygens_on_Hf": 0.35}, "Nb": {"effective_coordination_number": 4.84, "oxygen_bond_angstrom": 1.934, "share_of_its_oxygens_on_Si": 0.21, "share_of_its_oxygens_on_Hf": 0.41}}, "Si_O_Si_bridges": 43, "oxygens_on_one_Si": 10, "O_O_bonds": 0}, "structure_from_the_learned_potentials": {"cell_angstrom": [10.5, 10.5, 31.0], "elements": "Si Si O O Si O Si O Si Si O O O O O O Si O O Si O O Si O O O O O Si O O O O Si O O Si Si O O Si O Si Si O O Si Si O O O O O O Si O O O O O O O Si O O Si O Si Si O O Si O O O O O O Hf O Hf O O O Hf O O O O O O O Hf O O Hf O O O Hf O Hf Hf Hf Hf O Hf O Hf Hf O Hf O O O O O Hf O O Hf Hf O O Hf Hf O O O O O O O O O Hf Hf O O O Hf O Hf Hf O O O La O O La O Nb O O Nb O O O Nb O O Nb O O La La O La Nb O Nb O O La O O O O O", "tags": "010100001110000111011110010011111110011000011100010101100011100111101110222111122111211111221222111121221221211221212112212121111211122211211112111111111111111111111111111111111111", "positions_angstrom": [[4.026, 0.804, 5.993], [7.882, 4.523, 11.055], [7.85, 9.579, 5.147], [6.016, 7.584, 9.593], [6.425, 9.243, 5.904], [7.815, 1.216, 8.36], [9.622, 6.257, 5.822], [5.628, 2.714, 8.64], [1.922, 6.755, 10.412], [2.637, 2.522, 10.49], [1.214, 4.676, 14.206], [0.784, 2.546, 5.302], [5.471, 4.987, 5.353], [0.204, 5.222, 5.122], [9.85, 6.064, 7.441], [3.497, 7.058, 10.553], [6.859, 2.013, 9.432], [10.348, 10.265, 11.212], [6.724, 6.075, 7.414], [6.63, 6.181, 9.038], [7.94, 5.709, 9.893], [3.544, 3.801, 10.097], [0.365, 4.307, 11.096], [9.876, 7.841, 5.475], [8.093, 5.905, 5.312], [1.946, 10.062, 9.573], [2.8, 4.302, 5.241], [1.184, 4.244, 7.314], [4.943, 7.814, 10.785], [6.104, 0.988, 10.421], [1.543, 6.342, 8.905], [2.149, 2.032, 9.036], [7.428, 2.097, 13.729], [4.655, 3.978, 8.932], [5.52, 5.148, 9.558], [3.598, 0.368, 7.526], [8.024, 10.09, 8.27], [2.811, 4.276, 14.104], [4.634, 9.406, 10.885], [4.524, 2.376, 5.837], [1.084, 0.961, 5.605], [5.212, 10.276, 5.52], [9.383, 9.387, 5.716], [8.869, 9.54, 11.307], [9.401, 4.477, 11.844], [3.575, 1.386, 11.172], [1.238, 4.073, 5.703], [2.177, 0.593, 8.315], [4.113, 4.438, 7.494], [5.375, 0.485, 12.902], [6.049, 7.687, 5.506], [3.012, 2.772, 13.67], [2.629, 0.649, 5.124], [8.277, 9.509, 9.763], [6.993, 0.609, 13.394], [6.734, 9.429, 7.507], [9.28, 9.691, 7.322], [1.032, 0.646, 7.193], [7.712, 3.096, 10.278], [10.417, 4.381, 9.541], [1.132, 8.033, 10.959], [10.432, 10.447, 5.024], [4.257, 4.004, 5.936], [7.896, 10.474, 12.214], [6.757, 4.797, 12.16], [1.352, 9.656, 11.081], [8.975, 8.111, 12.03], [0.467, 5.274, 8.334], [4.895, 0.441, 11.328], [5.39, 7.285, 12.243], [2.219, 9.802, 12.447], [6.55, 6.152, 5.82], [5.426, 9.882, 25.165], [7.891, 8.462, 23.822], [2.876, 10.005, 25.278], [9.791, 5.322, 15.938], [4.844, 1.733, 15.993], [0.07, 1.255, 23.21], [2.475, 6.51, 19.725], [10.399, 10.033, 25.321], [9.727, 1.459, 24.968], [3.736, 8.179, 19.38], [0.101, 8.358, 23.207], [9.064, 9.994, 17.753], [9.494, 4.796, 24.835], [5.092, 7.18, 14.799], [1.236, 6.744, 21.37], [1.216, 8.619, 19.388], [7.256, 7.856, 16.604], [3.982, 6.641, 21.357], [2.987, 6.663, 25.206], [7.915, 4.61, 23.651], [5.32, 1.419, 21.248], [0.491, 3.122, 25.114], [8.36, 6.488, 25.296], [6.647, 10.067, 23.595], [6.461, 3.147, 21.199], [3.716, 3.028, 17.947], [5.369, 5.013, 23.223], [10.344, 4.746, 21.12], [5.455, 1.406, 23.359], [2.723, 10.112, 19.74], [4.13, 8.345, 24.716], [1.82, 3.118, 23.589], [5.076, 1.221, 17.868], [2.643, 8.372, 23.302], [1.532, 10.068, 23.672], [6.486, 3.277, 17.661], [4.182, 1.159, 24.969], [10.41, 1.428, 20.932], [6.629, 6.694, 21.689], [9.552, 8.137, 24.873], [0.3, 6.548, 25.177], [6.576, 10.181, 21.555], [2.721, 4.91, 23.361], [9.324, 1.965, 19.046], [5.708, 1.849, 25.977], [5.087, 8.288, 21.076], [1.246, 10.123, 21.507], [8.578, 3.068, 25.677], [6.856, 6.437, 23.778], [5.105, 4.875, 21.195], [7.966, 0.978, 24.247], [0.199, 4.873, 23.189], [4.25, 5.046, 24.87], [7.74, 9.927, 19.351], [7.595, 6.017, 14.283], [9.246, 10.232, 20.776], [4.037, 10.014, 21.258], [3.406, 3.123, 25.039], [1.139, 0.623, 16.517], [3.722, 4.912, 19.67], [6.635, 1.272, 19.525], [5.479, 6.875, 25.152], [2.66, 1.254, 23.447], [1.614, 6.572, 23.607], [2.701, 3.152, 19.856], [1.254, 4.709, 19.726], [5.938, 4.401, 25.656], [3.956, 3.144, 21.495], [7.654, 3.273, 19.578], [1.274, 2.973, 21.543], [10.452, 8.457, 20.979], [6.768, 2.916, 24.737], [1.745, 6.43, 17.664], [0.86, 3.484, 17.176], [8.941, 5.018, 19.539], [7.914, 3.637, 15.237], [3.074, 4.518, 15.753], [9.578, 8.75, 15.332], [1.007, 8.744, 16.798], [1.311, 5.606, 11.43], [8.034, 9.4, 16.191], [1.35, 1.356, 19.397], [4.902, 5.813, 17.44], [7.866, 6.578, 20.158], [1.308, 2.999, 11.33], [8.998, 8.03, 19.516], [6.441, 10.158, 17.565], [0.03, 1.846, 17.428], [9.18, 3.072, 21.227], [1.238, 7.044, 15.128], [5.832, 5.887, 13.662], [5.669, 4.394, 15.058], [6.53, 5.167, 19.694], [3.174, 0.867, 14.767], [9.679, 6.856, 13.727], [3.096, 9.029, 15.485], [4.907, 8.187, 17.06], [1.094, 5.294, 16.182], [3.751, 5.36, 13.337], [4.823, 4.15, 16.828], [9.193, 6.562, 21.544], [3.97, 1.409, 19.735], [3.058, 7.748, 13.624], [3.633, 10.282, 17.881], [9.151, 1.977, 16.276], [6.545, 8.215, 19.595], [5.356, 8.397, 23.111], [7.059, 10.159, 14.728]]}, "structure_after_r2SCAN": {"cell_angstrom": [10.5, 10.5, 31.0], "elements": "Si Si O O Si O Si O Si Si O O O O O O Si O O Si O O Si O O O O O Si O O O O Si O O Si Si O O Si O Si Si O O Si Si O O O O O O Si O O O O O O O Si O O Si O Si Si O O Si O O O O O O Hf O Hf O O O Hf O O O O O O O Hf O O Hf O O O Hf O Hf Hf Hf Hf O Hf O Hf Hf O Hf O O O O O Hf O O Hf Hf O O Hf Hf O O O O O O O O O Hf Hf O O O Hf O Hf Hf O O O La O O La O Nb O O Nb O O O Nb O O Nb O O La La O La Nb O Nb O O La O O O O O", "tags": "010100001110000111011110010011111110011000011100010101100011100111101110222111122111211111221222111121221221211221212112212121111211122211211112111111111111111111111111111111111111", "positions_angstrom": [[4.026, 0.804, 5.993], [7.944, 4.525, 10.993], [7.85, 9.579, 5.147], [6.041, 7.619, 9.443], [6.425, 9.243, 5.904], [7.815, 1.216, 8.36], [9.622, 6.257, 5.822], [5.628, 2.714, 8.64], [1.97, 6.766, 10.392], [2.661, 2.544, 10.466], [1.396, 4.704, 14.006], [0.784, 2.546, 5.302], [5.471, 4.987, 5.353], [0.204, 5.222, 5.122], [9.85, 6.064, 7.441], [3.556, 7.052, 10.431], [6.879, 2.029, 9.409], [10.372, 10.246, 11.135], [6.724, 6.075, 7.414], [6.664, 6.184, 9.016], [7.988, 5.73, 9.856], [3.535, 3.84, 10.066], [0.406, 4.295, 11.081], [9.876, 7.841, 5.475], [8.093, 5.905, 5.312], [1.959, 10.026, 9.536], [2.8, 4.302, 5.241], [1.184, 4.244, 7.314], [4.98, 7.854, 10.624], [6.16, 0.98, 10.392], [1.496, 6.4, 8.901], [2.138, 2.03, 9.032], [7.431, 2.138, 13.48], [4.677, 3.997, 8.928], [5.561, 5.153, 9.559], [3.598, 0.368, 7.526], [8.024, 10.09, 8.27], [3.017, 4.401, 13.878], [4.593, 9.426, 10.76], [4.524, 2.376, 5.837], [1.084, 0.961, 5.605], [5.212, 10.276, 5.52], [9.383, 9.387, 5.716], [8.9, 9.521, 11.232], [9.441, 4.473, 11.828], [3.63, 1.406, 11.074], [1.238, 4.073, 5.703], [2.177, 0.593, 8.315], [4.113, 4.438, 7.494], [5.395, 0.432, 12.808], [6.049, 7.687, 5.506], [3.282, 2.924, 13.393], [2.629, 0.649, 5.124], [8.273, 9.474, 9.725], [7.017, 0.628, 13.255], [6.734, 9.429, 7.507], [9.28, 9.691, 7.322], [1.032, 0.646, 7.193], [7.77, 3.106, 10.217], [10.44, 4.365, 9.536], [1.296, 8.046, 11.105], [10.432, 10.447, 5.024], [4.257, 4.004, 5.936], [7.946, 10.461, 12.126], [6.814, 4.792, 12.084], [1.394, 9.702, 11.064], [9.015, 8.073, 11.88], [0.467, 5.274, 8.334], [4.914, 0.442, 11.236], [5.549, 7.378, 12.045], [2.256, 9.996, 12.399], [6.55, 6.152, 5.82], [5.665, 10.084, 24.806], [8.13, 8.664, 23.463], [3.115, 10.207, 24.919], [9.982, 5.436, 15.69], [5.118, 1.879, 15.696], [0.305, 1.465, 22.856], [2.715, 6.685, 19.385], [10.638, 10.235, 24.962], [9.966, 1.661, 24.609], [3.964, 8.372, 19.04], [0.339, 8.547, 22.854], [9.362, 10.214, 17.475], [9.733, 4.998, 24.476], [5.293, 7.378, 14.6], [1.466, 6.938, 21.018], [1.452, 8.815, 19.044], [7.594, 8.016, 16.46], [4.21, 6.823, 21.003], [3.226, 6.865, 24.847], [8.155, 4.813, 23.292], [5.554, 1.621, 20.903], [0.73, 3.324, 24.756], [8.599, 6.69, 24.937], [6.886, 10.269, 23.236], [6.686, 3.36, 20.886], [3.928, 3.17, 17.633], [5.611, 5.213, 22.871], [10.571, 4.951, 20.771], [5.694, 1.608, 23.0], [2.973, 10.308, 19.388], [4.37, 8.547, 24.357], [2.059, 3.32, 23.23], [5.355, 1.429, 17.557], [2.882, 8.574, 22.943], [1.771, 10.27, 23.313], [6.714, 3.474, 17.368], [4.421, 1.361, 24.61], [10.643, 1.628, 20.595], [6.862, 6.902, 21.342], [9.792, 8.34, 24.514], [0.539, 6.75, 24.818], [6.82, 10.36, 21.19], [2.96, 5.112, 23.002], [9.541, 2.159, 18.733], [5.947, 2.051, 25.618], [5.314, 8.473, 20.726], [1.497, 10.319, 21.169], [8.817, 3.27, 25.318], [7.096, 6.639, 23.42], [5.33, 5.058, 20.848], [8.205, 1.18, 23.888], [0.439, 5.075, 22.836], [4.489, 5.248, 24.511], [7.974, 10.121, 19.065], [7.771, 6.139, 14.064], [9.498, 10.437, 20.471], [4.279, 10.207, 20.909], [3.646, 3.325, 24.68], [1.353, 0.739, 16.242], [3.959, 5.074, 19.32], [6.888, 1.501, 19.234], [5.718, 7.077, 24.794], [2.9, 1.456, 23.088], [1.853, 6.774, 23.249], [2.923, 3.329, 19.521], [1.49, 4.897, 19.397], [6.178, 4.603, 25.298], [4.179, 3.337, 21.168], [7.886, 3.481, 19.273], [1.504, 3.165, 21.196], [10.701, 8.668, 20.636], [7.007, 3.118, 24.378], [1.969, 6.567, 17.363], [1.061, 3.584, 16.898], [9.182, 5.231, 19.196], [8.049, 3.712, 14.891], [3.274, 4.637, 15.524], [9.812, 8.914, 15.009], [1.238, 8.846, 16.5], [1.349, 5.603, 11.379], [8.32, 9.552, 15.948], [1.572, 1.523, 19.058], [5.083, 6.053, 17.164], [8.104, 6.78, 19.822], [1.328, 2.983, 11.319], [9.231, 8.248, 19.213], [6.734, 10.367, 17.32], [0.205, 1.942, 17.121], [9.408, 3.278, 20.898], [1.467, 7.127, 14.831], [5.999, 6.046, 13.483], [5.832, 4.556, 14.842], [6.762, 5.368, 19.365], [3.291, 1.049, 14.621], [9.903, 6.901, 13.527], [3.279, 9.192, 15.274], [5.186, 8.424, 16.777], [1.285, 5.373, 15.938], [3.906, 5.544, 13.143], [5.029, 4.376, 16.603], [9.416, 6.751, 21.22], [4.199, 1.606, 19.421], [3.264, 7.943, 13.416], [3.912, 10.496, 17.55], [9.365, 2.088, 15.918], [6.774, 8.399, 19.261], [5.59, 8.599, 22.759], [7.135, 10.222, 14.603]]}, "run_times": ["melt and quench of 2 cells with the learned potential PET-MAD, 64 runs (180 atoms): 2,250 to 5,180 s each on 4 vCPUs (AMD EPYC, Intel Xeon).", "r²SCAN relaxation, 128 runs (180 atoms): 137 to 967 s each on 16 vCPUs (AMD EPYC, Intel Xeon).", "HSE06 single point, 4 runs (180 atoms): 591 to 1,078 s each on 16 vCPUs (AMD EPYC, Intel Xeon)."]}